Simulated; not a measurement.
{"material": "amorphous Ba₀.₇Zr₀.₃O₁.₃ on Si", "family": "amorphous insulators on silicon, germanium and other cubic channels", "design": {"channel": "Si", "host": "Ba", "guest": "Zr", "share": 0.3, "nitrogen": 0}, "what": "band alignment of amorphous Ba₀.₇Zr₀.₃O₁.₃ and Si(001), as the mean of 10 stacks", "method": "A stack is periodic, with two abrupt interfaces on Si(001), and has no native oxide, interlayer, hydrogen or fixed charge. The insulator has just enough extra anions to take the electrons of the faces' cut bonds. The insulator was melted and quenched between the faces by the learned potential PET-MAD, with every mass set to 25 u, under restraints that keep the channel whole, its back bonds free of anions, the anions apart and the film unpolarised. Then r²SCAN relaxed it for up to about eight steps at one k-point, with the channel's inner planes held, and lined up the two sides by the potentials at their atoms. The insulator's edges are medians over 6 cells of the glass alone, which PET-MAD quenched and r²SCAN relaxed. They are from PBE0 with 1/ε∞ of exact exchange, in one snapshot of PET-MAD's zero-point and 300 K vibrations. The channel's edges are HSE06's at r²SCAN's lattice, with the valence edge raised as spin–orbit coupling raises r²SCAN's. The code is our DFT code, but for the channel's lattice and spin–orbit shift and the glass's ε∞, which are VASP's. The optical permittivity is from r²SCAN in VASP.", "check_against_measurements": {"summary": "This method failed its check, against internal photoemission from one group on 12 channels and photoemission from seven groups on silicon. Between channels, a change in the insulator's conduction edge over the channel's valence edge was 0.68 eV off (root mean square), where 0.5 was allowed and predicting no change gives 0.70. A change of insulator was 0.69 eV off for electrons, against 0.64, and 0.87 for holes, against 0.92. Without silica, both were about twice as far off as predicting no change. Against internal photoemission, the conduction edges of insulators other than silica lay 0.5 eV too low on silicon, on average, and 0.5 eV too high on germanium. Barriers for holes were 0.7 eV too high on average, and Al₂O₃'s and HfO₂'s on silicon 0.9 to 2.3 eV too high. Nine of the alloy channels weren't compared, SiGe among them. The channel's gap, which the barrier for electrons subtracts, is unchecked, as are the density, the permittivity and the bonds.", "properties": {}}, "caveats": ["The potential feels no long-range field, and it sets where the ions near the interface end up, and so the interface's dipole. Melting eight pairs again in r²SCAN moved their mean barriers by up to 0.7 eV, and the standard errors leave that out.", "A stack has a gap if r²SCAN gives it over 0.3 eV at its one k-point. The others are averaged in, and the mean is unsound if they are the majority.", "By our own rule, a cell is partly crystallised if its cations' strongest Bragg peak is over half a perfect crystal's. Glassy ones have 0.15 to 0.4 of it, and some lie between.", "The hybrid's gaps of these glasses can miss those of real films by about 2 eV either way. Silica's is 9.9 eV against a measured 8.9 (Afanas'ev and Stesmans, 2000)."], "percent_of_stacks_with_a_gap": 90.0, "channel_gap_ev": 1.117, "values": {"electron_barrier_ev": 1.215, "hole_barrier_ev": 2.553, "insulator_gap_ev": 4.885, "density_g_cm3": 5.016, "optical_permittivity": 3.474}, "standard_errors_of_sampling": {"electron_barrier_ev": 0.166, "hole_barrier_ev": 0.122, "insulator_gap_ev": 0.16, "density_g_cm3": 0.048, "optical_permittivity": 0.023}, "standard_deviation_between_stacks_ev": 0.339, "with_the_glass_edges_from": {"r2scan": {"electron_barrier_ev": 0.603, "hole_barrier_ev": 1.39}, "hse06": {"electron_barrier_ev": 0.819, "hole_barrier_ev": 2.064}, "dielectric_dependent_pbe0_at_rest": {"electron_barrier_ev": 1.255, "hole_barrier_ev": 2.664}}, "partly_crystallised_but_counted_with_the_rest": {"stacks": "0 of 10", "cells_of_the_glass": "0 of 6"}, "definitions": "The barrier for holes is the channel's valence edge less the insulator's, and that for electrons is the insulator's conduction edge less the channel's. By our own rule, the glass's valence edge passes over one filled level for every 20 anions, which in oxides usually puts it 0.2 to 0.7 eV under the highest, and with nitrogen can put it further. Its conduction edge passes over up to as many empty levels that are spread over fewer than ten atoms.", "run_times": ["r²SCAN and HSE06 on the channel's crystal in our DFT code (8 atoms): 26 s on 16 vCPUs (Intel Xeon).", "melt, quench and vibrations of the glass with PET-MAD, 6 runs (92 atoms): 1,248 to 2,220 s each on 4 vCPUs (AMD EPYC, Intel Xeon).", "r²SCAN relaxation of the glass in our DFT code, 6 runs (92 atoms): 288 to 543 s each on 16 vCPUs (AMD EPYC, Intel Xeon).", "levels of the glass in our DFT code, once with HSE06 and twice with dielectric-dependent PBE0, 6 runs (92 atoms): 293 to 688 s each on 16 vCPUs (AMD EPYC, Intel Xeon).", "melt and quench of the insulator on the channel with PET-MAD, 10 runs (205 atoms): 508 to 1,392 s each on 16 vCPUs (AMD EPYC, Intel Xeon).", "r²SCAN relaxation of the stack in our DFT code, 10 runs (205 atoms): 138 to 370 s each on 16 vCPUs (AMD EPYC, Intel Xeon)."]}